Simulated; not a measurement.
{"formula": "Bi2Ge3O9", "space_group": "P6_3/m", "property": "relaxed structure and ground state", "method": {"name": "PBEsol", "program": "dft", "in_general": "The crystal is relaxed with density functional theory in a plane-wave PAW code, using PBEsol, a GGA functional, with spin. DFT starts from a learned potential's guess (PET-MAD or PET-OMat) where that lies near the starting structure, and from the starting structure too where the guess goes far. A few collinear magnetic orders are tried wherever a moment survives, and the relaxation keeps the starting symmetry unless such an order lowers it. All this is at 0 K, for perfectly ordered crystals, without zero-point energy, spin–orbit coupling, a Hubbard U or long-range dispersion forces.", "caveats": ["Spin–orbit coupling, which is left out, may narrow this gap. In our tests on 266 insulators with bismuth, pooled over methods from PBE and r²SCAN to hybrids and G₀W₀, it took 0.45 eV off the gap in the median, and up to 1.7."]}, "structure": {"cell": {"a": 6.951, "c": 9.979}, "sites": [["Bi", "4f", "1/3", "2/3", 0.0279], ["Ge", "6h", 0.2934, 0.0734, 0.25], ["O", "6h", 0.0659, 0.7948, 0.25], ["O", "12i", 0.0732, 0.6446, 0.6028]], "relaxed_in": "PBEsol", "starting_structure": "a measured one from the Crystallography Open Database", "before_relaxation": {"space_group": "P6_3/m", "cell": {"a": 7.006, "c": 9.786}, "sites": [["Bi", "4f", "1/3", "2/3", 0.0264], ["Ge", "6h", 0.2917, 0.0778, 0.25], ["O", "6h", 0.07, 0.803, 0.25], ["O", "12i", 0.082, 0.651, 0.605]]}}, "values": {"volume_Å3_per_atom": 14.91, "density_g_per_cm3": 6.2, "formation_energy_eV_per_atom": -1.564, "band_gap_eV": 2.96, "least_direct_gap_eV": 2.96, "magnetic_order": "none"}, "measured": ["Measured at an unlisted temperature: a = 7.006 Å and c = 9.786 Å (Zeitschrift für Kristallographie, 1979; COD 9008278). The relaxed volume is 0.4% larger. In the measured cell, the relaxed fractional coordinates put every atom within 0.06 Å of its measured place."], "notes_on_the_results": {"notes": ["Relaxed Bi₂Ge₃O₉: space group P6_3/m, 28 atoms in the primitive cell, 14.91 Å³ per atom, 6.20 g/cm³", "Neighbours: Bi has 6 O (3 at 2.17 and 3 at 2.67 Å) [BiO₃ trigonal pyramid]. Ge has 4 O (2 at 1.74, 1 at 1.76 and 1 at 1.79 Å) [GeO₄ tetrahedron, angles 101 to 115°]. O1 has 2 Ge at 1.76 and 1.79 Å (128° apart). O2 has 1 Ge at 1.74 Å and 2 Bi at 2.17 and 2.67 Å. The shortest Ge–Ge distance is 3.18 Å and Bi–Ge 3.61 Å.", "The strongest bonds, judged by their lengths, form a three-dimensional network, which would be layers without the Bi–O bonds of 2.67 Å or more.", "Formation energy: −1.564 eV per atom, from rhombohedral Bi (space group R-3m), Ge (space group Fd-3m) and O₂ molecules.", "Magnetism: no moments survive from a start with parallel spins.", "Band gap (PBEsol): 2.96 eV, direct, at Γ. Spin–orbit coupling, which is left out, may narrow this gap. In our tests on 266 insulators with bismuth, pooled over methods from PBE and r²SCAN to hybrids and G₀W₀, it took 0.45 eV off the gap in the median, and up to 1.7."]}, "run_times": {"this_calculation": ["PBEsol single point (28 atoms, 48 k-points, spin-polarised): 24 s on 4 vCPUs (Intel Xeon).", "PBEsol relaxation, 2 runs (28 atoms): 7 s (48 k-points, 9 steps) and 9 s (108 k-points, 2 steps) on 16 vCPUs (AMD EPYC).", "PBEsol single point with band energies (28 atoms, 48 k-points, bands at 38 k-points): 7 s on 16 vCPUs (AMD EPYC).", "PBEsol single point with band energies (28 atoms, 48 k-points, bands at 3 k-points): 9 s on 4 vCPUs (AMD EPYC).", "Together these used 8.3 vCPU-minutes."]}}